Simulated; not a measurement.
{"property": "adsorption energy", "adsorbate": "SiH2I2", "adsorbate_name": "diiodosilane", "adsorbate_formula": "H2I2Si", "surface": "bare amorphous InGaZnO₄", "definition": "The energy of the slab with one adsorbate, less those of the relaxed clean slab and the free adsorbate, so that a negative one means binding. It has no zero-point, thermal or spin–orbit term.", "method": "Plane-wave PAW DFT, with a dipole correction and Gaussian smearing of 0.01 eV, extrapolated to none. r²SCAN+rVV10 relaxed the slabs at a cutoff of 570 eV with the Γ point. rev-vdW-DF2, RPBE-D3, HSE06-D3 and ωB97M-V are self-consistent single points on those structures, at 510 eV (570 for ωB97M-V). D3 is the dftd3 library's, with zero damping for RPBE and Becke–Johnson damping for HSE06. The free adsorbate is in a box, at Γ. The DFT code's cutoffs are the middle of a smooth edge, and its single points have its search for lower electronic states. The slab's runs have no spin, and that with the adsorbate was tested for a magnetic state.", "slab": "The slab was cut from a glass that the learned potential PET-MAD-S 1.6 quenched from the melt, and that r²SCAN+rVV10 relaxed to zero stress. Its lower part is held, and carries three split water molecules. That potential placed the water, and annealed the slab, and r²SCAN+rVV10 then chose among several forms. Its cell has 51 O, 12 Zn, 12 In, 12 Ga and 6 H, and one adsorbate on one side, which is 0.86 per nm².", "search": "The learned potential PET-MAD with D3 proposed poses from 80 starts and 48 further moves, and a second search proposed other sites for a product. DFT took a few steps in 17 trials, and went on to relax 6. The search was for the whole molecule, and didn't look for its reactions, whose products may lie much lower. Starts were put in contact, so a barrier may lie between the gas and a structure here.", "known_errors": "Against 25 measured energies of small molecules on bare MgO, TiO₂ and ZnO, r²SCAN+rVV10 passed our check. It missed them by 0.12 eV on average (20% of their mean), always binding too strongly, and changes between like cases by 0.08 eV (23%). The other methods' errors in the energies were 9% in rev-vdW-DF2, 17% in RPBE-D3, 24% in HSE06-D3 and 19% in ωB97M-V. None of those adsorbates had I or Si, so this case counts as unchecked. In 76 adsorptions of molecules on silicon and, less often, its oxide and nitride, mostly weak ones, the mean differences from our values corrected to CCSD(T) were 8% (0.05 eV) for r²SCAN+rVV10, 10% for rev-vdW-DF2, 12% for ωB97M-V, 15% for RPBE-D3 and 17% for HSE06-D3. In 70 random cases, two searches that were at least as thorough as this one differed by over 0.05 eV in five (by up to 1.2 eV, or about 50%), and in a sixth only one of them found a minimum with the molecule whole. So a lower structure is missed in a few per cent or more. In 25 cases, 1.3 to 2 times the area moved the energy by 0.02 eV on average (1%), and 0.19 at most. In 27 cases on nine crystalline faces, a slab half as thick again moved it by 0.01 eV on average (1%) and 0.08 at most, but on rutile TiO₂(110) the thickness moved it by up to 0.3 eV (12%). ", "notes": ["This is one patch of 1.2 nm² of one glass, whose sites differ from each other and from other patches'."], "adsorption_energy_eV": {"r²SCAN+rVV10": -1.75, "rev-vdW-DF2": -1.28, "RPBE-D3": -1.1, "HSE06-D3": -1.91, "ωB97M-V": -1.71}, "agreement": "The 5 functionals agree on the sign. They span 0.81 eV, or 46% of r²SCAN+rVV10's value.", "lower_product_from_another_start": {"about": "So in r²SCAN+rVV10 the whole adsorbate is at best metastable. The barrier to this wasn't calculated and may be high, and other products may lie lower.", "binding": "It is split into H2ISi (bonded to the surface's O) and I (bonded to the surface's Zn). Within the adsorbate 1 I–Si bond opened. Within the slab 2 Zn–O bonds opened and 1 Zn–O bond formed.", "energy_from_the_same_zero_eV": {"r²SCAN+rVV10": -3.31, "rev-vdW-DF2": -2.88, "RPBE-D3": -2.79, "HSE06-D3": -3.54, "ωB97M-V": -3.4}}, "log10_of_the_desorption_rate_per_s": {"about": "Only an estimate, which takes the binding energy for the barrier. Its prefactor of 1e16 per second is assumed, and could be off by two or three powers of ten. Each 0.1 eV of error in the energy is about another, and r²SCAN+rVV10 mostly binds too strongly, so the true rate is probably higher, and may lie outside the range. A reaction may come first.", "150 °C": {"r²SCAN+rVV10": -5, "range_over_the_functionals": [-7, 3]}, "300 °C": {"r²SCAN+rVV10": 1, "range_over_the_functionals": [-1, 6]}}, "in_r²SCAN+rVV10": {"geometry": {"about": "A bond here is a distance within 0.4 Å of the sum of two covalent radii, or 0.3 Å with H.", "binding": "Its Si is bonded to 1 O of the surface; 1 of its H is bonded to 1 Zn of the surface; 1 of its I is bonded to 1 Ga of the surface; 1 of its I is bonded to 1 In of the surface.", "bonds_to_the_surface": {"adsorbate Si (which had bonds to 2 H and 2 I) to surface O (which had bonds to 3 Zn)": {"ang": [1.67], "bond_index_ICOBI": [0.74]}, "adsorbate H (which had bonds to 1 Si) to surface Zn (which had bonds to 3 O)": {"ang": [1.69], "bond_index_ICOBI": [0.15]}, "adsorbate I (which had bonds to 1 Si) to surface Ga (which had bonds to 4 O)": {"ang": [2.87], "bond_index_ICOBI": [0.44]}, "adsorbate I (which had bonds to 1 Si) to surface In (which had bonds to 4 O)": {"ang": [3.16], "bond_index_ICOBI": [0.3]}}, "height_of_its_lowest_I_over_the_outermost_O_ang": -0.3, "its_most_changed_bonds_free_and_adsorbed_ang": {"I–Si": [[2.435, 2.675], [2.435, 2.55]], "Si–H": [[1.475, 1.644], [1.475, 1.472]]}, "largest_move_in_the_slab_but_for_H_ang": {"Zn": 0.5}, "shortest_distance_to_its_periodic_images_ang": 7.35}, "parts_of_the_energy_eV": {"straining_the_slab": 1.54, "straining_the_adsorbate": 2.54, "joining_the_two_in_those_shapes": -5.83}, "rVV10's_term_within_the_whole_eV": -0.58, "bader_charges_e": {"net_on_the_adsorbate's_atoms": 0.4, "at_its_closest_bonds_before_and_after": {"adsorbate Si (which had bonds to 2 H and 2 I)": [2.51, 2.62], "surface O (which had bonds to 3 Zn)": [-1.22, -1.51], "adsorbate H (which had bonds to 1 Si)": [-0.67, -0.62], "surface Zn (which had bonds to 3 O)": [1.28, 1.24]}}, "dipole_of_the_free_adsorbate_debye": 0.78, "shift_of_the_vacuum_level_on_adsorption_eV": -0.27, "vibrations": {"about": "Harmonic and unscaled. The slab is fixed but for atoms bonded to the adsorbate (unless 6.5 or more times as heavy as their partner), so some modes are partly the slab's. The zero-point change is with all of it fixed. The adsorbed list has only modes with over 12% of their kinetic energy on the adsorbate, so it may lack the Si–O, Ga–I and I–In stretching against the surface, in which mostly the slab's lighter atom moves. Modes against the surface are rough, and those under 100 cm⁻¹ aren't listed.", "free_per_cm": [2261, 2242, 929, 792, 664, 497, 395, 326], "adsorbed_per_cm": [2254, 1533, 1413, 924, 803, 680, 598, 407, 349, 271, 265, 216, 168, 114], "change_of_zero_point_energy_on_adsorption_eV": 0.04}, "other_relaxed_structures": [{"binding": "Its Si is bonded to 1 O of the surface; 1 of its H is bonded to 1 Zn of the surface; 1 of its I is bonded to 1 Ga of the surface.", "closest_bonds": ["adsorbate Si (which had bonds to 2 H and 2 I) to surface O (which had bonds to 3 Zn), 1.68 Å", "adsorbate H (which had bonds to 1 Si) to surface Zn (which had bonds to 3 O), 1.67 Å"], "energy_from_the_same_zero_eV": -1.49}], "structure": {"about": "In Å, from the slab's nearest atom, with z along the outward normal.", "cell_ang": [[10.829, 0.0, 0.0], [0.318, 10.751, 0.0], [0.0, 0.0, 32.0]], "adsorbate": ["Si 0.15 0.37 1.62", "H 0.78 -0.53 2.61", "H -1.33 -0.27 1.93", "I 2.45 1.68 1.21", "I -0.98 2.49 2.46"], "nearest_atoms_of_the_slab": ["O 0.00 0.00 0.00", "Zn -2.04 -0.58 0.43", "O -3.03 -2.10 0.57", "Ga 4.37 0.10 -0.22", "Zn -0.89 1.56 -0.97", "In -0.39 4.85 0.43", "O 5.01 1.77 -0.76", "O -2.72 0.74 -0.87", "Zn 1.36 -0.19 -1.59", "O -1.82 5.74 1.51", "O 3.22 -0.45 -1.58", "O 4.81 -1.04 1.13", "O -0.83 3.42 -1.04", "O 2.02 3.61 -1.94", "O 1.53 5.31 0.60"]}}, "orbital_levels_from_the_vacuum_eV": {"about": "A thin slab's edges differ from a thick crystal's, and may be those of either face. An empty level within 1.2 eV of the vacuum is left out.", "r²SCAN+rVV10": {"clean_slab_over_the_whole_zone": {"highest_filled": -7.22, "lowest_empty": -5.28}, "free_adsorbate": {"highest_filled": -6.93, "lowest_empty": -2.03}, "with_the_adsorbate_on_the_mesh": {"highest_filled": -6.89, "lowest_empty": -5.0, "shares_of_those_on_the_adsorbate": [0.13, 0.02]}}, "HSE06": {"clean_slab_over_the_whole_zone": {"highest_filled": -8.01, "lowest_empty": -4.99}, "free_adsorbate": {"highest_filled": -7.38, "lowest_empty": -1.9}, "with_the_adsorbate_on_the_mesh": {"highest_filled": -7.5, "lowest_empty": -4.71, "shares_of_those_on_the_adsorbate": [0.67, 0.02]}}}, "runs_below": "They are those on the slab with its adsorbate, and any that ran out of memory. The references' had like inputs, and are left out with their warnings. The first steps were stopped after six on purpose, which the DFT code can call a failure.", "run_times": ["search for poses with the learned potential PET-MAD-S 1.6.0 and D3 (98 atoms): 1,211 s on 16 vCPUs (AMD EPYC).", "r²SCAN+rVV10 first steps from several poses in the DFT code, 5 runs (98 atoms): 203 to 371 s each on 8 vCPUs (AMD EPYC, Intel Xeon).", "r²SCAN+rVV10 relaxation, 6 runs (98 atoms): 36 to 229 s each on 8 vCPUs (AMD EPYC, Intel Xeon).", "relaxations with a learned potential, and not DFT (98 atoms): 32 s on one shared H100.", "r²SCAN+rVV10 forces at displaced structures, for vibrations, in the DFT code (98 atoms): 1,311 s on 8 vCPUs (AMD EPYC).", "r²SCAN+rVV10 single point, 3 runs (98 atoms): 160 to 165 s each on 8 vCPUs (AMD EPYC, Intel Xeon).", "rev-vdW-DF2 and RPBE single points, 2 runs (98 atoms): 39 to 82 s each on 8 vCPUs (AMD EPYC, Intel Xeon).", "HSE06 single point, 2 runs (98 atoms): 334 to 362 s each on 8 vCPUs (AMD EPYC).", "run in the DFT code that needed more memory, 2 runs: 374 to 1,073 s each on 8 vCPUs (AMD EPYC, Intel Xeon).", "ωB97M-V single point, 2 runs (98 atoms): 820 to 844 s each on 16 vCPUs (Intel Xeon)."]}